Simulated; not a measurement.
{"formula": "BaAl2Si2O8", "space_group": "P-3", "property": "infrared spectrum", "method": {"name": "r²SCAN, from the harmonic vibrations at Γ and the Born charges", "program": "dft", "known_error": "In our tests of r²SCAN on 200 measured infrared and Raman lines of 41 crystals, half of the frequencies were within 1.6% and nine in ten within 7%, soft ones worst, but no intensity was compared with a measurement."}, "notes": ["By symmetry, the optical modes are 6Ag + 6Eg, seen in Raman spectra alone; and 6Au + 6Eu, seen in infrared spectra alone.", "The lines are at their harmonic, transverse frequencies. Stability away from Γ wasn't calculated. Intensities are areas, averaged over directions and for a mole of the formula as it's written. A relative one has the largest as 100, and is null where symmetry forbids the line. Brackets give the direction of the field that is absorbed. Only the main shares of the kinetic energy are given. A line with no motion named may still stretch bonds.", "The remaining notes are on the crystal's structure and ground state.", "The gap in r²SCAN is typically 20 to 30% too narrow, by our tests."], "values": {"infrared_active_lines": 12, "strongest_line_cm-1": 928, "its_intensity_km_per_mol": 3559, "total_intensity_km_per_mol": 8628, "highest_polar_longitudinal_frequency_cm-1": 1264, "lines": [{"frequency_cm-1": 85, "symmetry": "Eu (⊥ c)", "relative_intensity": 6, "raman_active": false, "kinetic_energy": "Ba 63%, O 22%"}, {"frequency_cm-1": 102, "symmetry": "Eg", "relative_intensity": null, "raman_active": true, "kinetic_energy": "O 58%, Al 22%, Si 20%"}, {"frequency_cm-1": 107, "symmetry": "Au (∥ c)", "relative_intensity": 3, "raman_active": false, "kinetic_energy": "Ba 49%, O 42%"}, {"frequency_cm-1": 186, "symmetry": "Eg", "relative_intensity": null, "raman_active": true, "kinetic_energy": "O 86%"}, {"frequency_cm-1": 194, "symmetry": "Ag", "relative_intensity": null, "raman_active": true, "kinetic_energy": "O 96%"}, {"frequency_cm-1": 202, "symmetry": "Eu (⊥ c)", "relative_intensity": 2, "raman_active": false, "kinetic_energy": "O 97%"}, {"frequency_cm-1": 202, "symmetry": "Au (∥ c)", "relative_intensity": 0, "raman_active": false, "kinetic_energy": "O 78%"}, {"frequency_cm-1": 296, "symmetry": "Ag", "relative_intensity": null, "raman_active": true, "kinetic_energy": "Si 37%, Al 33%, O 30%"}, {"frequency_cm-1": 355, "symmetry": "Eu (⊥ c)", "relative_intensity": 8, "raman_active": false, "kinetic_energy": "O 84%"}, {"frequency_cm-1": 389, "symmetry": "Eg", "relative_intensity": null, "raman_active": true, "kinetic_energy": "O 82%, Al 15%"}, {"frequency_cm-1": 404, "symmetry": "Ag", "relative_intensity": null, "raman_active": true, "kinetic_energy": "O 69%, Al 24%"}, {"frequency_cm-1": 457, "symmetry": "Eu (⊥ c)", "relative_intensity": 29, "raman_active": false, "kinetic_energy": "O 66%, Si 17%, Al 16%"}, {"frequency_cm-1": 476, "symmetry": "Eg", "relative_intensity": null, "raman_active": true, "kinetic_energy": "O 75%"}, {"frequency_cm-1": 565, "symmetry": "Au (∥ c)", "relative_intensity": 21, "raman_active": false, "kinetic_energy": "Al 61%, O 38%"}, {"frequency_cm-1": 619, "symmetry": "Au (∥ c)", "relative_intensity": 10, "raman_active": false, "kinetic_energy": "Si 50%, O 44%"}, {"frequency_cm-1": 666, "symmetry": "Eu (⊥ c)", "relative_intensity": 13, "raman_active": false, "kinetic_energy": "Al 43%, O 29%, Si 27%"}, {"frequency_cm-1": 678, "symmetry": "Eg", "relative_intensity": null, "raman_active": true, "kinetic_energy": "Al 43%, O 32%, Si 25%"}, {"frequency_cm-1": 809, "symmetry": "Ag", "relative_intensity": null, "raman_active": true, "kinetic_energy": "Al 39%, O 36%, Si 25%"}, {"frequency_cm-1": 928, "symmetry": "Eu (⊥ c)", "relative_intensity": 100, "raman_active": false, "kinetic_energy": "O 67%, Si 30%", "motion": "stretches Si–O"}, {"frequency_cm-1": 930, "symmetry": "Eg", "relative_intensity": null, "raman_active": true, "kinetic_energy": "O 67%, Si 31%", "motion": "stretches Si–O"}, {"frequency_cm-1": 959, "symmetry": "Ag", "relative_intensity": null, "raman_active": true, "kinetic_energy": "O 93%", "motion": "stretches Si–O"}, {"frequency_cm-1": 979, "symmetry": "Au (∥ c)", "relative_intensity": 0, "raman_active": false, "kinetic_energy": "O 87%", "motion": "stretches Si–O"}, {"frequency_cm-1": 1125, "symmetry": "Ag", "relative_intensity": null, "raman_active": true, "kinetic_energy": "O 76%, Si 22%", "motion": "stretches Si–O"}, {"frequency_cm-1": 1177, "symmetry": "Au (∥ c)", "relative_intensity": 51, "raman_active": false, "kinetic_energy": "O 77%, Si 18%", "motion": "stretches Si–O"}]}, "structure": {"cell": {"a": 5.297, "c": 7.826}, "sites": [["Ba", "1a", 0, 0, 0], ["Al", "2d", "1/3", "2/3", 0.2953], ["Si", "2d", "1/3", "2/3", 0.7157], ["O", "2d", "1/3", "2/3", 0.5129], ["O", "6g", 0.0112, 0.4381, 0.7923]], "relaxed_in": "r²SCAN", "starting_structure": "a calculated one from the Materials Project"}, "ground_state": {"method": "r²SCAN", "program": "dft", "energy_above_hull_meV_per_atom": 0, "magnetic_order": "none"}, "notes_on_the_results": {"notes": ["The Born charges, as means over directions and each element's atoms, are 2.65 for Ba, 2.66 for Al, 3.05 for Si and −1.76 for O."]}, "run_times": {"this_property": ["r²SCAN DFPT Γ-point phonons, permittivity and Born charges with their ground state (13 atoms, 48 k-points, 48-point k-mesh for the density and further k-points of its own for the field's response): 13 s on 16 vCPUs (AMD EPYC)."]}}